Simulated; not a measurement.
{"formula": "Ag3Sn2Si3P6", "space_group": "I-43m", "property": "core-level binding energy in X-ray photoemission", "of": {"line": "P 2p3/2"}, "method": {"name": "HSE06 without the valence electrons' spin–orbit coupling, with a core electron taken out of one atom in a supercell of 28 atoms, and the valence electrons relaxed (ΔSCF)", "program": "dft", "known_error": "In our tests without moments, this calculation in HSE06 missed 25 measured lines of B to Ti by 0.45 eV on average, mostly on the low side."}, "notes": ["The hole leaves the supercell charged. The DFT code adds 0.12 eV for its periodic images, with the electrons' permittivity of 20.5 that it gives in r²SCAN.", "Counted from the valence band's top, an energy tells as much of that top as of the atom's charge, and a spectrum that is counted from the Fermi level would lie higher.", "The energies are the calculation's own, with no measured line to set their scale. In the supercell, the DFT code's search for a lower state of the electrons was off. Satellites, vibrations and surfaces are left out."], "caution": "The crystal's structure or ground state is in some doubt; see the notes after the results.", "values": {"binding_energy_from_the_valence_band_top_eV": 129.41, "counted_from": "the valence band's top"}, "structure": {"cell": {"a": 10.407}, "sites": [["Ag", "12e", 0.1966, 0, 0], ["Sn", "8c", 0.2053, 0.2053, 0.2053], ["Si", "12d", 0.25, 0.5, 0], ["P", "24g", 0.1257, 0.1257, 0.6266]], "relaxed_in": "r²SCAN", "starting_structure": "a measured one from the Crystallography Open Database"}, "ground_state": {"method": "r²SCAN", "program": "dft", "energy_above_hull_meV_per_atom": 0, "magnetic_order": "none"}, "notes_on_the_results": {"notes": ["The same calculation in plain r²SCAN gives 131.25 eV. Part of that difference is the core's own, and alike in all of the element's crystals.", "The remaining notes are on the crystal's structure and ground state.", "In r²SCAN, a gap as narrow as this crystal's is often half the real one, or less."]}, "run_times": {"this_property": ["HSE06 single point (28 atoms, 3×3×3 k-mesh): 36 s on 16 vCPUs (AMD EPYC).", "r²SCAN DFPT permittivity and Born charges with their ground state (28 atoms, 4×4×4 k-mesh, 4×4×4 k-mesh for the density and further k-points of its own for the field's response): 2.8 min on 16 vCPUs (AMD EPYC).", "pydefect, image-charge correction: 1 s on 4 vCPUs (Intel Xeon).", "HSE06 ΔSCF core-level binding energy from a ground state and a spin-polarised core-hole run (28 atoms, 3×3×3 k-mesh): 12 min on 16 vCPUs (AMD EPYC).", "r²SCAN single point (28 atoms, 3×3×3 k-mesh): 15 s on 4 vCPUs (AMD EPYC).", "r²SCAN ΔSCF core-level binding energy from a ground state and a spin-polarised core-hole run (28 atoms, 3×3×3 k-mesh): 44 s on 16 vCPUs (AMD EPYC).", "Together these used 4.3 vCPU-hours."]}}